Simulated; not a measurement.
{"material": "amorphous SiO₂/largely crystalline HfO₂ with an oxide layer of 75% Ta and 25% B", "family": "dipole layers between amorphous silica and largely crystalline hafnia", "design": {"dopant": "Ta", "codopant": "B", "share": 25}, "added_cations_1e14_per_cm2": {"B": 1.81, "Ta": 5.44}, "method": "Learned potentials made this structure. NEP89 quenched the two films, and PET-MAD relaxed them, and then, with every mass set to 25 u, melted the middle of the stack at 5000 K, held it at 3200 K for 4.5 ps, cooled it to 1400 K in 9 ps and then to 100 K, and relaxed it. r²SCAN at 500 eV (PAW, Γ point, dipole correction) then relaxed it for up to 12 steps, towards 0.12 eV/Å. Atoms tagged 0 stayed where the potentials put them, and those tagged 2 moved as one body. The undoped stacks' and crystalline oxides' values were calculated beforehand in the DFT code, with the same PAW files. A threshold shift is the vacuum step of a blank, which is the same stack with a layer of HfO₂, less this stack's.", "check_against_measurements": "This method missed its check: for six elements, differences between mean shifts were 0.32 V off, where 0.25 was allowed and predicting no change gives 0.44. That supports a large change's direction, and not its size. The other quantities are unchecked.", "limits": "There is no silicon channel, gate metal or fixed charge, and the layer was put at the interface by hand. The potentials have no explicit long-range electrostatics. PET-MAD's energies favour large dipoles more than r²SCAN's do, so it probably exaggerates differences between layers. The slab's free faces can set its gap. The melt's height is fixed by an assumed volume for each oxide, which the added thickness mostly repeats.", "note": "This is one small glass. Its step scatters from glass to glass by 0.6 to 1.2 V, depending on the layer, so only the mean of many is a prediction. A state's shares are as the DFT code divides it among the atoms, and another division would give other shares.", "zero_of_the_shifts": "The blank only adds HfO₂ to HfO₂, which should shift nothing, yet its vacuum step lies 0.26 ± 0.05 V from that of the stack with no layer, for an unknown cause. So the zero of these shifts is unsure by about that much, and those from the blank were mostly more negative than the measured ones. This layer's mean shift is negative from the blank and positive from the stack with no layer, so the calculation doesn't show which way it moves a threshold.", "threshold_shift_of_all_cells_V": {"mean": -0.189, "standard_error": 0.071, "cells": 127, "mean_from_the_stack_with_no_layer": 0.075}, "r2SCAN": {"vacuum_step_hafnia_less_silica_eV": -1.936, "slab_gap_eV": 4.234, "highest_filled_state_shares": {"Si": 0.0, "O": 0.95, "Hf": 0.01, "B": 0.01, "Ta": 0.03}, "lowest_empty_state_shares": {"Si": 0.0, "O": 0.37, "Hf": 0.16, "B": 0.0, "Ta": 0.46}, "threshold_shift_V": 0.242, "largest_force_left_eV_per_angstrom": 0.073, "dopants": {"B": {"effective_coordination_number": 2.98, "oxygen_bond_angstrom": 1.362, "share_of_its_oxygens_on_Si": 0.0, "share_of_its_oxygens_on_Hf": 0.0}, "Ta": {"effective_coordination_number": 5.24, "oxygen_bond_angstrom": 1.953, "share_of_its_oxygens_on_Si": 0.41, "share_of_its_oxygens_on_Hf": 0.41}}, "Si_O_Si_bridges": 42, "oxygens_on_one_Si": 12, "O_O_bonds": 0}, "structure_from_the_learned_potentials": {"cell_angstrom": [10.5, 10.5, 30.0], "elements": "Si O O O O O Si O O O O O Si Si O Si O O O Si O O O Si O Si Si Si O O Si Si O Si Si Si O O O Si Si O Si O O Si O O O O O Si O Si O O O O Si O Si O Si O O O O O O O O O O O O O O O Hf Hf O O O O O Hf Hf Hf Hf O O O O O O O Hf O Hf Hf O Hf O Hf Hf O O O O O Hf O O O O O O Hf O O O Hf O O Hf Hf O Hf O O Hf O Hf Hf O Hf O O O O O O Hf Hf O O O O O O B O O Ta O O B O Ta O Ta Ta O O O O Ta Ta O O", "tags": "11011111001111111000010010000111011000100000100000101010101000101110011111122212122121211121221121222221222111211212211212111112221221221112221111111111111111111111111111", "positions_angstrom": [[9.746, 2.472, 11.714], [1.049, 6.459, 12.998], [5.498, 1.942, 8.006], [5.434, 7.703, 12.058], [8.314, 1.802, 12.118], [3.607, 7.859, 10.128], [2.502, 6.831, 9.608], [4.632, 3.622, 16.131], [8.62, 5.064, 6.906], [3.021, 6.167, 8.212], [1.178, 10.46, 15.719], [6.734, 3.414, 13.47], [4.901, 8.541, 10.787], [6.874, 2.574, 12.086], [6.389, 3.844, 18.426], [6.07, 3.383, 16.844], [8.166, 5.686, 9.558], [2.45, 4.68, 6.003], [6.457, 4.384, 8.235], [3.416, 8.642, 6.467], [3.221, 0.674, 7.646], [9.493, 4.039, 11.327], [1.993, 8.897, 7.263], [6.089, 3.212, 7.183], [1.625, 7.649, 15.433], [8.752, 9.887, 7.528], [2.376, 6.126, 6.697], [6.188, 8.374, 8.018], [5.011, 3.895, 6.18], [3.777, 1.666, 10.102], [2.258, 5.588, 12.335], [4.176, 1.038, 11.533], [9.232, 0.253, 6.228], [8.092, 4.825, 10.945], [0.902, 7.766, 13.948], [0.744, 7.982, 7.789], [3.233, 3.182, 7.998], [9.786, 8.64, 7.7], [1.088, 7.588, 9.32], [7.53, 5.58, 8.022], [8.826, 3.444, 6.807], [0.48, 1.343, 7.846], [0.002, 1.269, 6.286], [3.533, 9.895, 5.436], [2.254, 5.734, 10.735], [3.462, 3.5, 6.399], [7.404, 2.807, 6.336], [4.726, 8.61, 7.4], [8.807, 0.345, 8.847], [3.287, 2.171, 5.492], [7.112, 4.214, 15.943], [3.953, 1.818, 8.547], [0.348, 2.181, 12.858], [2.821, 0.724, 6.039], [2.952, 1.445, 12.512], [9.991, 2.781, 5.879], [5.599, 1.62, 12.005], [9.069, 2.975, 8.349], [4.776, 7.128, 13.432], [6.768, 6.92, 7.6], [9.789, 1.638, 8.906], [0.836, 6.633, 6.859], [1.906, 2.54, 13.094], [7.237, 9.408, 7.354], [4.396, 9.966, 11.349], [10.358, 1.781, 10.384], [9.403, 1.594, 16.456], [3.229, 7.18, 5.786], [1.272, 0.677, 5.525], [7.717, 5.63, 12.31], [5.921, 6.339, 14.279], [6.052, 8.602, 9.63], [0.587, 8.663, 17.702], [1.251, 6.76, 19.414], [1.328, 3.885, 19.513], [10.089, 5.392, 24.514], [2.032, 5.398, 24.554], [7.6, 3.65, 22.746], [2.433, 2.033, 19.368], [0.884, 0.142, 24.134], [9.494, 0.786, 18.843], [10.127, 3.641, 22.557], [2.034, 8.891, 24.554], [8.832, 7.168, 18.956], [4.834, 5.404, 24.495], [10.389, 0.121, 20.511], [3.465, 8.896, 23.019], [10.136, 3.465, 20.479], [2.604, 5.379, 18.916], [3.782, 8.821, 20.818], [4.836, 1.903, 24.497], [1.032, 8.946, 20.564], [10.126, 7.144, 22.558], [4.875, 7.148, 22.537], [0.944, 1.828, 20.786], [8.859, 3.649, 18.91], [8.717, 5.399, 23.042], [5.93, 9.301, 16.931], [8.717, 1.899, 23.041], [0.885, 7.144, 24.136], [7.602, 7.151, 22.746], [6.125, 0.152, 24.129], [4.834, 8.901, 24.493], [2.351, 8.69, 18.976], [0.886, 3.643, 24.136], [2.346, 0.144, 22.736], [4.874, 3.647, 22.541], [8.843, 1.889, 20.919], [9.204, 5.398, 20.838], [3.716, 5.368, 20.821], [6.127, 3.65, 24.128], [2.21, 2.696, 14.675], [6.342, 8.603, 20.345], [7.274, 5.401, 24.558], [3.698, 1.983, 20.905], [2.349, 3.647, 22.739], [10.09, 8.9, 24.513], [7.307, 8.53, 18.184], [7.015, 10.458, 19.016], [2.036, 1.893, 24.553], [4.199, 0.052, 18.958], [6.127, 7.151, 24.126], [6.365, 5.272, 20.661], [6.231, 1.932, 20.368], [5.056, 7.072, 20.331], [7.724, 5.417, 19.191], [10.18, 3.712, 15.716], [3.466, 1.896, 23.022], [7.277, 1.903, 24.564], [7.599, 0.153, 22.747], [5.091, 3.627, 20.415], [7.274, 8.902, 24.559], [3.465, 5.398, 23.021], [5.445, 10.387, 20.472], [2.346, 7.146, 22.734], [8.717, 8.902, 23.04], [9.033, 9.023, 20.937], [3.288, 1.68, 17.398], [3.199, 9.252, 17.045], [4.873, 0.149, 22.54], [10.094, 1.893, 24.51], [10.125, 0.14, 22.554], [10.145, 7.377, 20.468], [7.691, 1.826, 18.946], [6.198, 1.746, 17.131], [0.951, 2.344, 17.208], [7.987, 7.385, 16.526], [10.211, 5.898, 16.671], [2.126, 4.005, 12.496], [3.701, 7.126, 18.792], [9.831, 5.013, 15.717], [1.7, 9.078, 13.424], [6.953, 3.635, 10.854], [7.3, 5.085, 14.14], [3.648, 6.042, 13.009], [3.782, 3.629, 18.894], [10.292, 2.61, 16.479], [4.062, 0.303, 15.25], [0.108, 0.166, 17.256], [2.313, 4.858, 16.983], [9.768, 7.778, 16.357], [2.734, 9.35, 15.111], [4.156, 8.276, 14.351], [9.87, 8.045, 14.46], [8.995, 9.546, 16.998], [1.458, 0.224, 18.816], [2.803, 3.188, 16.359], [4.716, 0.172, 17.024], [9.087, 5.434, 14.634], [6.303, 6.771, 18.608]]}, "structure_after_r2SCAN": {"cell_angstrom": [10.5, 10.5, 30.0], "elements": "Si O O O O O Si O O O O O Si Si O Si O O O Si O O O Si O Si Si Si O O Si Si O Si Si Si O O O Si Si O Si O O Si O O O O O Si O Si O O O O Si O Si O Si O O O O O O O O O O O O O O O Hf Hf O O O O O Hf Hf Hf Hf O O O O O O O Hf O Hf Hf O Hf O Hf Hf O O O O O Hf O O O O O O Hf O O O Hf O O Hf Hf O Hf O O Hf O Hf Hf O Hf O O O O O O Hf Hf O O O O O O B O O Ta O O B O Ta O Ta Ta O O O O Ta Ta O O", "tags": "11011111001111111000010010000111011000100000100000101010101000101110011111122212122121211121221121222221222111211212211212111112221221221112221111111111111111111111111111", "positions_angstrom": [[9.836, 2.499, 11.705], [1.182, 6.389, 13.062], [5.498, 1.942, 8.006], [5.52, 7.689, 12.026], [8.408, 1.857, 12.167], [3.638, 7.89, 10.121], [2.532, 6.854, 9.607], [4.778, 3.6, 16.132], [8.62, 5.064, 6.906], [3.021, 6.167, 8.212], [1.33, 10.461, 15.712], [6.79, 3.455, 13.476], [4.949, 8.542, 10.782], [6.956, 2.603, 12.101], [6.535, 3.851, 18.412], [6.219, 3.366, 16.839], [8.194, 5.697, 9.547], [2.45, 4.68, 6.003], [6.457, 4.384, 8.235], [3.416, 8.642, 6.467], [3.221, 0.674, 7.646], [9.594, 4.059, 11.281], [1.993, 8.897, 7.263], [6.089, 3.212, 7.183], [1.779, 7.632, 15.457], [8.752, 9.887, 7.528], [2.376, 6.126, 6.697], [6.188, 8.374, 8.018], [5.011, 3.895, 6.18], [3.832, 1.654, 10.108], [2.396, 5.573, 12.341], [4.269, 1.038, 11.53], [9.232, 0.253, 6.228], [8.181, 4.836, 10.931], [1.045, 7.716, 13.981], [0.744, 7.982, 7.789], [3.233, 3.182, 7.998], [9.786, 8.64, 7.7], [1.108, 7.592, 9.321], [7.53, 5.58, 8.022], [8.826, 3.444, 6.807], [0.48, 1.343, 7.846], [0.002, 1.269, 6.286], [3.533, 9.895, 5.436], [2.328, 5.766, 10.751], [3.462, 3.5, 6.399], [7.404, 2.807, 6.336], [4.726, 8.61, 7.4], [8.807, 0.345, 8.847], [3.287, 2.171, 5.492], [7.267, 4.196, 15.944], [3.953, 1.818, 8.547], [0.466, 2.238, 12.832], [2.821, 0.724, 6.039], [3.054, 1.414, 12.531], [9.991, 2.781, 5.879], [5.692, 1.636, 11.989], [9.069, 2.975, 8.349], [4.911, 7.126, 13.421], [6.768, 6.92, 7.6], [9.789, 1.638, 8.906], [0.836, 6.633, 6.859], [2.032, 2.545, 13.083], [7.237, 9.408, 7.354], [4.481, 9.964, 11.375], [10.385, 1.767, 10.376], [9.556, 1.57, 16.482], [3.229, 7.18, 5.786], [1.272, 0.677, 5.525], [7.836, 5.634, 12.312], [6.062, 6.36, 14.276], [6.086, 8.612, 9.622], [0.757, 8.662, 17.724], [1.439, 6.753, 19.409], [1.507, 3.893, 19.548], [10.287, 5.369, 24.512], [2.23, 5.375, 24.551], [7.798, 3.627, 22.743], [2.594, 2.043, 19.379], [1.082, 0.12, 24.132], [9.68, 0.773, 18.856], [10.324, 3.619, 22.554], [2.231, 8.868, 24.551], [9.014, 7.156, 18.945], [5.032, 5.381, 24.493], [10.579, 0.096, 20.514], [3.662, 8.874, 23.016], [10.303, 3.451, 20.477], [2.78, 5.375, 18.91], [3.97, 8.796, 20.833], [5.033, 1.88, 24.494], [1.228, 8.93, 20.563], [10.324, 7.121, 22.555], [5.073, 7.126, 22.534], [1.119, 1.816, 20.787], [9.025, 3.627, 18.906], [8.915, 5.377, 23.039], [6.109, 9.3, 16.912], [8.914, 1.877, 23.039], [1.082, 7.122, 24.133], [7.8, 7.129, 22.743], [6.323, 0.129, 24.126], [5.032, 8.878, 24.49], [2.564, 8.693, 18.988], [1.084, 3.62, 24.134], [2.544, 0.121, 22.733], [5.072, 3.624, 22.538], [9.023, 1.87, 20.92], [9.387, 5.383, 20.83], [3.906, 5.355, 20.816], [6.324, 3.628, 24.126], [2.336, 2.688, 14.667], [6.52, 8.596, 20.345], [7.472, 5.379, 24.556], [3.888, 1.945, 20.892], [2.546, 3.624, 22.736], [10.287, 8.877, 24.511], [7.478, 8.525, 18.168], [7.19, 10.445, 19.011], [2.234, 1.87, 24.551], [4.359, -0.041, 18.946], [6.324, 7.128, 24.123], [6.555, 5.257, 20.655], [6.41, 1.92, 20.341], [5.247, 7.055, 20.328], [7.9, 5.406, 19.172], [10.357, 3.676, 15.717], [3.664, 1.873, 23.019], [7.475, 1.88, 24.561], [7.796, 0.13, 22.744], [5.275, 3.613, 20.407], [7.472, 8.88, 24.557], [3.662, 5.376, 23.019], [5.618, 10.383, 20.459], [2.544, 7.124, 22.732], [8.914, 8.879, 23.037], [9.227, 9.005, 20.928], [3.47, 1.669, 17.415], [3.364, 9.234, 17.016], [5.071, 0.127, 22.538], [10.292, 1.871, 24.507], [10.322, 0.117, 22.552], [10.335, 7.358, 20.456], [7.876, 1.796, 18.928], [6.352, 1.73, 17.134], [1.117, 2.318, 17.223], [8.14, 7.356, 16.51], [10.327, 5.847, 16.688], [2.333, 3.982, 12.465], [3.889, 7.114, 18.786], [9.973, 4.97, 15.714], [1.83, 9.024, 13.431], [7.043, 3.649, 10.859], [7.437, 5.098, 14.142], [3.778, 6.042, 13.019], [3.952, 3.615, 18.904], [10.451, 2.581, 16.492], [4.201, 0.301, 15.241], [0.285, 0.136, 17.267], [2.47, 4.82, 16.993], [9.929, 7.738, 16.382], [2.879, 9.342, 15.084], [4.31, 8.285, 14.343], [10.015, 7.995, 14.491], [9.156, 9.508, 17.032], [1.645, 0.216, 18.814], [2.945, 3.156, 16.353], [4.867, 0.144, 17.009], [9.246, 5.379, 14.619], [6.482, 6.76, 18.606]]}, "run_times": ["melt and quench of 2 cells with the learned potential PET-MAD, 64 runs (170 atoms): 2,229 to 7,857 s each on 4 vCPUs (AMD EPYC, Intel Xeon).", "r²SCAN relaxation, 128 runs (170 atoms): 117 to 1,176 s each on 16 vCPUs (AMD EPYC, Intel Xeon).", "HSE06 single point, 4 runs (170 atoms): 427 to 1,407 s each on 16 vCPUs (AMD EPYC, Intel Xeon)."]}